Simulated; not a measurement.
{"formula": "Cu2HfTe2S", "space_group": "C2/m", "property": "point defect", "of": {"defect": "S on Te's site", "site": ["Te", "4i", 0.0689, 0, 0.7899]}, "method": {"name": "r²SCAN supercell at one k-point, searched from several starting structures in PBEsol, corrected for its size, and set against HSE06's band edges", "program": "VASP 6.6.1, with our DFT code for the band edges and the permittivity, and pydefect 0.10.1 for the correction", "known_error": "This sort of defect wasn't checked systematically, but donors' levels deeper than 0.1 eV were 0.4 eV from measured ones on average, and anion vacancies' 0.6 eV; formation energies were 0.5 eV off for Schottky and Frenkel pairs, nearly all in halides, and a like calculation of neutral oxygen vacancies was 0.8 eV off; those tests had no host whose gap r²SCAN closes."}, "notes": ["An electron that might trap itself beside it wasn't sought. Only the nearest neighbours are listed, so longer bonds may be left out.", "The remaining notes are on the crystal's structure and ground state.", "r²SCAN puts Cu's and Ag's filled d levels too high, so such a compound's gap is typically 0.6 to 1.1 eV too narrow, and can close."], "caution": "Some of these results are doubtful; see the notes after them.", "values": {"host_band_gap_eV": 0.4, "stable_charges": [0], "transition_levels": [], "formation_energy_with_fermi_level_at_valence_band_top_eV": {"0": 0.24}, "formation_energy_with_fermi_level_in_mid_gap_eV": 0.24, "growth_for_these_energies": {"favours_the_defect": "most", "chemical_potentials_from_elements_at_0_K_eV": {"S": -1.37, "Te": -0.22}, "in_equilibrium_with": ["the phases into which the crystal would decompose, in its place", "elemental Cu", "solid Cu₇Te₄ from OQMD", "solid HfS₂ from the Materials Project", "solid Cu₂HfTe₃ from the Materials Project"]}}, "structure": {"cell": {"a": 20.422, "b": 3.977, "c": 7.238, "beta": 103.85}, "sites": [["Cu", "4i", 0.0536, 0, 0.1445], ["Cu", "4i", 0.2872, 0, 0.5806], ["Hf", "4i", 0.3565, 0, 0.9692], ["Te", "4i", 0.0689, 0, 0.7899], ["Te", "4i", 0.2511, 0, 0.2164], ["S", "4i", 0.403, 0, 0.6972]], "relaxed_in": "r²SCAN", "starting_structure": "a calculated one from the Open Quantum Materials Database"}, "ground_state": {"method": "r²SCAN", "program": "our DFT code", "energy_above_hull_meV_per_atom": 53, "magnetic_order": "none"}, "notes_on_the_results": {"notes": ["Charges from +2 to −2 were calculated, in a supercell of 48 atoms whose images lie 10.8 Å apart. There, at one mean-value k-point, away from Γ, VASP relaxed 16 defect structures with PBEsol, and then, with r²SCAN, the best at each charge that the defect held. A relaxation stops, often at its first step in the second functional, once it is predicted to gain under 4 meV more in the first or 8 meV in the second, and that gain is counted. One that runs out of steps may have up to 50 meV left. The size correction (after Kumagai and Oba) uses a static permittivity of 10 to 26 by axis, from our DFT code's perturbation theory with r²SCAN. That functional gives this crystal a direct gap of only 0.38 eV, so the permittivity is a rough one, from a coarse k-mesh that avoids the points of high symmetry. Of two sites it is on the one that is lowest at a charge of 0, by 0.64 eV in PBEsol. Its other charges were started only there, and on another site its levels may differ.", "Aligned by the mean electrostatic potential, HSE06's valence-band top lies 0.30 eV below r²SCAN's, and its conduction-band bottom 0.04 eV above r²SCAN's, whose gap is 0.06 eV with the supercell's settings. Spin–orbit coupling is left out, and may narrow that gap by up to a few tenths of an eV. Unless it is said below, a deep level stays put while those edges move, so its depth changes by that edge's shift.", "The defect is neutral at every Fermi level, with no level in the gap.", "At a charge of 0, it has 2 Cu at 2.32 to 2.51 Å and 2 Hf at 2.49 Å, where Te had 2 Cu at 2.66 Å and 2 Hf at 2.84 Å, and lies 0.5 Å off the site.", "These energies put the crystal 53 meV per atom above its competing phases of other formulas, so it is taken as level with them, which narrows the chemical potentials' range or fixes them.", "No growth is in equilibrium with so unstable a crystal. Its own atoms' chemical potentials are on average 0.05 eV higher than those that are used, and one element's may be many times that, which would shift the formation energies, but not the levels."]}, "run_times": {"this_property": ["Our DFT code, r²SCAN single point, 2 runs (12 atoms): 11 s (36 k-points) and 32 s (150 k-points) on 4 vCPUs (Intel Xeon).", "Our DFT code, r²SCAN single point with band energies, 2 runs (12 atoms, 96 k-points): 9 s (bands at 31 k-points) and 17 s (bands at 138 k-points) on 16 vCPUs (Intel Xeon).", "Our DFT code, r²SCAN single point with band energies, 4 runs (12 atoms): from 24 s (96 k-points, bands at 13 k-points) to 30 s (96 k-points, bands at 26 k-points) on 4 vCPUs (Intel Xeon), summing to 1.8 min.", "Our DFT code, HSE06 single point with band energies, 3 runs (12 atoms, 80 k-points): from 5.5 min (bands at 2 k-points) to 8.9 min (bands at 10 k-points) on 16 vCPUs (Intel Xeon), summing to 21 min.", "Our DFT code, HSE06 single point (12 atoms, 80 k-points): 3.6 min on 16 vCPUs (Intel Xeon).", "Our DFT code, r²SCAN DFPT permittivity and Born charges with their ground state (12 atoms, 36 k-points): 6.4 min on 16 vCPUs (Intel Xeon).", "Our DFT code, r²SCAN DFPT Γ-point phonons with their ground state (12 atoms, 36 k-points): 25 min on 16 vCPUs (Intel Xeon).", "pydefect, finite-size charge corrections, 12 runs: 2 to 3 s each on 4 vCPUs (AMD EPYC), summing to 34 s.", "Its runs, timed or not, include those on the perfect crystal, and any on an element, but not those behind its hull of competing phases."]}}